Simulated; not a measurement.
{"formula": "LaCoRu2B2", "space_group": "Cmmm", "property": "magnetic ground state among collinear orders", "method": {"name": "r²SCAN", "program": "dft", "known_error": "On metals of V to Ni other than oxides and halides in our tests, it told rightly whether a magnet has a net moment or is an antiferromagnet in 82 of 96, made strong magnets' net moments 14% too large on average, and gave moments to 13 of 22 that have no magnetic order. Its competing phases and elements may have used any of our builds. Put on one zero, their energies agreed within 0.13 meV per atom in nine of ten, but about one magnetic run in fifty ended in another state."}, "notes": ["The moments are spins alone, and a site's is that within a sphere whose radius is about 0.4 of its atom's shortest bond.", "r²SCAN puts the magnetic metals Cr, Fe and Co too low in energy beside many of their compounds, so one that has been made can seem unstable, most of all where that element is among its competing phases.", "Plain r²SCAN's moments in the antiferromagnetic metals that we tested were about right where the measured ones are large, but 1 to 2 μB too high where those are about 2 μB or less. Plain r²SCAN also gives moments, small or large, to many metals that have no magnetic order."], "caution": "Some of these results are doubtful; see the notes after them.", "values": {"magnetic_order": "antiferromagnetic", "kind_of_order_is_decided_in_this_method": true, "net_moment_μB_per_formula_unit": 0.0, "site_moments_μB": {"Co": [0.71, -0.71], "Ru": [0.05, -0.05, 0.0]}, "list_of_orders": [{"order": "the ground state's order (spins opposed in none of the Co–Co pairs at 3.01 Å and half at 5.37 Å)", "energy_meV_per_magnetic_atom": -9.7}, {"order": "spins opposed in none of the Co–Co pairs at 3.01 Å and 3/4 at 5.37 Å", "energy_meV_per_magnetic_atom": -9.0}, {"order": "spins opposed in none of the Co–Co pairs at 3.01 Å and all at 5.37 Å", "energy_meV_per_magnetic_atom": -8.7}, {"order": "parallel spins", "energy_meV_per_magnetic_atom": 0}, {"order": "spins opposed in all of the Co–Co pairs at 3.01 Å and all at 5.37 Å (0.5 μB on Co)", "energy_meV_per_magnetic_atom": 41}]}, "structure": {"cell": {"a": 5.59, "b": 9.177, "c": 3.008}, "sites": [["La", "2a", 0, 0, 0], ["Co", "2c", 0.5, 0, 0.5], ["Ru", "4f", 0.25, 0.25, 0.5], ["B", "4i", 0, 0.3396, 0]], "relaxed_in": "r²SCAN", "starting_structure": "a calculated one, made by putting other elements into a structure from the Materials Project or the Crystallography Open Database and relaxing it with the learned potential PET-OMat"}, "ground_state": {"method": "r²SCAN", "program": "dft", "energy_above_hull_meV_per_atom": 99}, "notes_on_the_results": {"notes": ["By their coarse meshes of k-points, the list's energies can be several meV off.", "Spins are parallel out to 3.01 Å, and opposed in half of the Co–Co pairs at 5.37 Å and in all at 5.59 Å. The spins form alternating (110) layers, 4.8 Å apart.", "This is the lowest state found from ten collinear starts. The list's distances and energies, per Co, are from rougher runs with fewer k-points, on the structure relaxed from parallel spins. With the two compared states relaxed and with the full k-points, this state lies 9.5 meV per Co below parallel spins. The list leaves out further states, from +37 up."]}}